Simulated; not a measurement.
{"formula": "YBi(BO3)2", "space_group": "R-3", "property": "infrared spectrum", "method": {"name": "r²SCAN, from the harmonic vibrations at Γ and the Born charges", "program": "dft", "known_error": "In our tests of r²SCAN on 200 measured infrared and Raman lines of 41 crystals, half of the frequencies were within 1.6% and nine in ten within 7%, soft ones worst, but no intensity was compared with a measurement."}, "notes": ["By symmetry, the optical modes are 4Ag + 4Eg, seen in Raman spectra alone; and 5Au + 5Eu, seen in infrared spectra alone.", "Only a few kinds of bond are examined in naming a mode's motion, so it may also stretch others.", "The lines are at their harmonic, transverse frequencies. Stability away from Γ wasn't calculated. Intensities are areas, averaged over directions and for a mole of the formula as it's written. A relative one has the largest as 100, and is null where symmetry forbids the line. Brackets give the direction of the field that is absorbed. Only the main shares of the kinetic energy are given.", "The values leave out spin–orbit coupling.", "The remaining notes are on the crystal's structure and ground state.", "With spin–orbit coupling a gap in r²SCAN is usually too narrow, so it needn't be nearer the real one than the gap without."], "values": {"infrared_active_lines": 10, "strongest_line_cm-1": 1200, "its_intensity_km_per_mol": 6684, "total_intensity_km_per_mol": 10893, "highest_polar_longitudinal_frequency_cm-1": 1345, "lines": [{"frequency_cm-1": 78, "symmetry": "Eu (⊥ c)", "relative_intensity": 3, "raman_active": false, "kinetic_energy": "O 82%", "motion": "turns BO₃ groups"}, {"frequency_cm-1": 115, "symmetry": "Au (∥ c)", "relative_intensity": 2, "raman_active": false, "kinetic_energy": "O 76%, Bi 19%"}, {"frequency_cm-1": 125, "symmetry": "Eu (⊥ c)", "relative_intensity": 5, "raman_active": false, "kinetic_energy": "Bi 43%, Y 32%, O 23%"}, {"frequency_cm-1": 194, "symmetry": "Eg", "relative_intensity": null, "raman_active": true, "kinetic_energy": "O 89%", "motion": "shifts BO₃ groups"}, {"frequency_cm-1": 195, "symmetry": "Au (∥ c)", "relative_intensity": 4, "raman_active": false, "kinetic_energy": "O 52%, Bi 28%, Y 16%", "motion": "stretches Bi–O"}, {"frequency_cm-1": 221, "symmetry": "Ag", "relative_intensity": null, "raman_active": true, "kinetic_energy": "O 90%"}, {"frequency_cm-1": 248, "symmetry": "Au (∥ c)", "relative_intensity": 11, "raman_active": false, "kinetic_energy": "Y 62%, O 30%", "motion": "stretches Y–O"}, {"frequency_cm-1": 255, "symmetry": "Eu (⊥ c)", "relative_intensity": 27, "raman_active": false, "kinetic_energy": "O 57%, Y 36%", "motion": "stretches Y–O"}, {"frequency_cm-1": 352, "symmetry": "Eg", "relative_intensity": null, "raman_active": true, "kinetic_energy": "O 94%", "motion": "turns BO₃ groups"}, {"frequency_cm-1": 433, "symmetry": "Ag", "relative_intensity": null, "raman_active": true, "kinetic_energy": "O 79%, B 21%", "motion": "stretches Bi–O and Y–O"}, {"frequency_cm-1": 585, "symmetry": "Eu (⊥ c)", "relative_intensity": 3, "raman_active": false, "kinetic_energy": "O 90%", "motion": "bends BO₃ groups"}, {"frequency_cm-1": 610, "symmetry": "Eg", "relative_intensity": null, "raman_active": true, "kinetic_energy": "O 92%", "motion": "bends BO₃ groups"}, {"frequency_cm-1": 721, "symmetry": "Au (∥ c)", "relative_intensity": 6, "raman_active": false, "kinetic_energy": "B 80%, O 20%", "motion": "bends BO₃ groups"}, {"frequency_cm-1": 741, "symmetry": "Ag", "relative_intensity": null, "raman_active": true, "kinetic_energy": "B 69%, O 31%", "motion": "bends BO₃ groups"}, {"frequency_cm-1": 927, "symmetry": "Au (∥ c)", "relative_intensity": 0, "raman_active": false, "kinetic_energy": "O 99%", "motion": "stretches B–O symmetrically"}, {"frequency_cm-1": 933, "symmetry": "Ag", "relative_intensity": null, "raman_active": true, "kinetic_energy": "O 100%", "motion": "stretches B–O symmetrically"}, {"frequency_cm-1": 1200, "symmetry": "Eu (⊥ c)", "relative_intensity": 100, "raman_active": false, "kinetic_energy": "B 76%, O 24%", "motion": "stretches B–O antisymmetrically"}, {"frequency_cm-1": 1239, "symmetry": "Eg", "relative_intensity": null, "raman_active": true, "kinetic_energy": "B 75%, O 25%", "motion": "stretches B–O antisymmetrically"}]}, "structure": {"cell": {"a": 5.052, "c": 16.888}, "sites": [["Y", "3a", 0, 0, 0], ["Bi", "3b", 0, 0, 0.5], ["B", "6c", 0, 0, 0.2512], ["O", "18f", 0.0155, 0.2802, 0.7485]], "relaxed_in": "r²SCAN", "starting_structure": "a calculated one, made by putting other elements into a structure from the Materials Project or the Crystallography Open Database and relaxing it with the learned potential PET-OMat"}, "ground_state": {"method": "r²SCAN", "program": "dft", "energy_above_hull_meV_per_atom": 23, "magnetic_order": "none"}, "notes_on_the_results": {"notes": ["The Born charges, as means over directions and each element's atoms, are 4.16 for Y, 4.54 for Bi, 2.27 for B and −2.21 for O. A line's dipole needn't follow from the mean Born charges, since their principal values run from 0.47 to 3.17 for B and from −3.12 to −0.99 for O.", "The remaining notes are on the crystal's structure and ground state.", "Without spin–orbit coupling, a wide gap in r²SCAN of an oxide of Bi is typically within about 10% of the measured edge of absorption."]}, "run_times": {"this_property": ["r²SCAN DFPT Γ-point phonons, permittivity and Born charges with their ground state (10 atoms, 81 k-points, further k-points of its own for the field's response): 17 s on 16 vCPUs (AMD EPYC)."]}}